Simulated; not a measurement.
{"formula": "Sc2NiCu3", "space_group": "R-3m", "property": "plasma frequency and Fermi velocity", "method": {"name": "r²SCAN", "program": "The DFT code and BoltzTraP2 26.3.1", "known_error": "In our tests on 28 metals, its plasma frequencies missed the measured ones by 13% in the median and were mostly too high, most of all in the magnets Fe and FeSn, at 1.7 and 2.6 times the measured."}, "notes": ["BoltzTraP2 interpolated the bands from 1652 irreducible k-points. The sums over the Fermi surface are at 300 K, without spin–orbit coupling. The plasma frequency is Drude's, unscreened. All electrons are taken to have one mean free path λ, which isn't calculated. Correlations that make electrons heavier are left out."], "structure": {"cell": {"a": 4.952, "c": 12.195}, "sites": [["Sc", "6c", 0, 0, 0.3734], ["Ni", "3a", 0, 0, 0], ["Cu", "9d", 0.5, 0, 0.5]], "relaxed_in": "r²SCAN", "starting_structure": "a calculated one from the Alexandria database"}, "values": {"plasma_frequency_eV": 4.61, "rms_fermi_velocity_1e5_m_per_s": 4.32, "resistivity_times_mean_free_path_1e-16_ohm_m2": 10.3, "lowest_plasma_frequency_eV": 3.55, "highest_plasma_frequency_eV": 5.06, "resistivity_times_mean_free_path_along_best_axis_1e-16_ohm_m2": 8.9, "resistivity_times_mean_free_path_along_worst_axis_1e-16_ohm_m2": 15.3}, "ground_state": {"method": "r²SCAN", "program": "dft", "energy_above_hull_meV_per_atom": 28, "magnetic_order": "none"}, "notes_on_the_results": {"notes": ["The plasma frequency is 5.06 eV in the ab plane and 3.55 along c, with a root mean square of 4.61. On their own k-mesh, these sums have 0.63 states per eV and atom at the Fermi level.", "The resistivity times λ is 8.90 × 10⁻¹⁶ Ω m² in the ab plane and 15.3 along c, with a harmonic mean of 10.3."]}, "run_times": {"this_property": ["r²SCAN single point with band energies, 5 runs (6 atoms, 8×8×8 k-mesh): from 10 s (bands at 111 k-points) to 21 s (bands at 320 k-points) on 4 vCPUs (AMD EPYC), summing to 83 s.", "r²SCAN single point with band energies, 3 runs (6 atoms, 8×8×8 k-mesh): from 8 s (bands at 670 k-points) to 11 s (bands at 826 k-points) on 16 vCPUs, summing to 29 s.", "BoltzTraP2, band interpolation and Boltzmann transport, 4 runs (6 atoms, 5 bands): from 5 s (111 irreducible k-points) to 15 s (1,652 irreducible k-points) on 4 vCPUs (AMD EPYC), summing to 31 s.", "Together these used 15 vCPU-minutes."]}}